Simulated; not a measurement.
{"formula": "MgMn5Rh6", "space_group": "Immm", "property": "relaxed structure and formation energy", "method": {"name": "r²SCAN", "program": "dft", "known_error": "On magnetic metals in our tests, it missed measured formation enthalpies by 0.08 eV per atom and volumes by 2% on average. Its competing phases and elements may have used any of our builds. Put on one zero, their energies agreed within 0.13 meV per atom in nine of ten, but about one magnetic run in fifty ended in another state."}, "notes": ["A learned potential took the relaxation's first steps, and DFT finished it. No distortion of lower symmetry was looked for, except any that an order of spins or orbitals brings, so the crystal may be unstable against one.", "The hull is built from a list of measured and predicted phases of these elements, in the same method. Most of those were relaxed by a learned potential and then loosely by DFT, which in a few left the potential's cell as it was.", "In our tests the cohesive energies of 22 transition metals missed by 0.4 eV per atom on average, and a compound carries its elements' errors in proportion.", "The states at the Fermi level are averaged over about 0.1 eV.", "A label such as Mn1 counts that element's sites, in the structure's order.", "The formation energy is relative to hcp Mg, antiferromagnetic δ-Mn (lower in r²SCAN than its usual form) and fcc Rh.", "Our list of phases has no other structure of this formula, so none was compared.", "r²SCAN can give a metal moments that are too large, or that the real one lacks, and can choose the wrong order.", "r²SCAN's large moments on Mn made several metals' volumes over 5% too large in our tests."], "structure": {"cell": {"a": 4.268, "b": 6.141, "c": 12.867}, "sites": [["Mg", "2a", 0, 0, 0], ["Mn", "2d", 0.5, 0, 0.5], ["Mn", "4i", 0, 0, 0.3342], ["Mn", "4j", 0.5, 0, 0.1645], ["Rh", "4h", 0, 0.2453, 0.5], ["Rh", "8l", 0, 0.2534, 0.1699]], "relaxed_in": "r²SCAN", "before_relaxation": {"source": "a calculated one from the Alexandria database", "space_group": "Immm", "cell": {"a": 4.312, "b": 6.064, "c": 12.932}, "sites": [["Mg", "2a", 0, 0, 0], ["Mn", "2d", 0.5, 0, 0.5], ["Mn", "4i", 0, 0, 0.3335], ["Mn", "4j", 0.5, 0, 0.1636], ["Rh", "4h", 0, 0.2419, 0.5], ["Rh", "8l", 0, 0.2537, 0.1698]]}}, "values": {"formation_energy_eV_per_atom": -0.44, "energy_above_hull_meV_per_atom": 0, "cohesive_energy_eV_per_atom": 4.65, "band_gap_eV": 0.0, "states_at_fermi_level_per_eV_per_atom": 0.66, "unenhanced_sommerfeld_coefficient_mJ_per_K2_per_mol_of_atoms": 1.55, "density_g_per_cm3": 9.02, "volume_Å3_per_atom": 14.05, "magnetic_order": "antiferromagnetic", "kind_of_order_is_decided_in_this_method": true, "net_moment_μB_per_formula_unit": 0.0, "dimensions_of_bonding": 3, "is_polar": false, "nearest_neighbours_Å": {"Mn–Rh": 2.61, "Mg–Rh": 2.65}, "neighbours": {"Mg": "8 Rh (4 at 2.65 and 4 at 2.68 Å) and 6 Mn (4 at 3.01 and 2 at 3.07 Å)", "Mn1": "8 Rh (4 at 2.61 and 4 at 2.66 Å), 4 Mn at 3.02 Å and 2 Mg at 3.07 Å", "Mn2": "8 Rh (2 at 2.61 and 6 at 2.62 Å) and 6 Mn (2 at 3.02, 2 at 3.05 and 2 at 3.07 Å)", "Mn3": "8 Rh (2 at 2.61, 2 at 2.63 and 4 at 2.64 Å), 2 Mg at 3.01 Å and 4 Mn (2 at 3.05 and 2 at 3.07 Å)", "Rh1": "6 Mn (4 at 2.61 and 2 at 2.63 Å), 2 Mg at 2.65 Å and 6 Rh (1 at 3.01, 4 at 3.06 and 1 at 3.13 Å)", "Rh2": "7 Mn at 2.61 to 2.66 Å, 1 Mg at 2.68 Å and 6 Rh at 2.97 to 3.11 Å"}, "lowest_mixture_of_other_formulas": [{"formula": "MnRh", "space_group": "Pm-3m", "share_of_atoms": 0.667, "formation_energy_eV_per_atom": -0.42, "structure_is_from": "the Materials Project"}, {"formula": "MgMnRh2", "space_group": "Fm-3m", "share_of_atoms": 0.333, "formation_energy_eV_per_atom": -0.469, "structure_is_from": "the Materials Project"}], "energy_above_that_mixture_meV_per_atom": -4}, "run_times": {"relaxation_and_ground_state": ["The learned potential PET-OMat, first guess at the structure, which DFT may not use (12 atoms): 8 s on 4 vCPUs (AMD EPYC).", "r²SCAN single point, 13 runs (12 atoms, spin-polarised): from 19 s (72 k-points) to 59 s (192 k-points, light settings) on 4 vCPUs (Intel Xeon), summing to 9.0 min.", "r²SCAN single point, 20 runs (spin-polarised): from 15 s (24 atoms, 96 k-points, light settings) to 73 s (24 atoms, 288 k-points) on 16 vCPUs, summing to 13 min.", "r²SCAN relaxation, 3 runs (spin-polarised): from 28 s (12 atoms, 240 k-points, 5 steps) to 48 s (24 atoms, 135 k-points, 6 steps) on 16 vCPUs (Intel Xeon), summing to 1.8 min.", "r²SCAN single point with band energies (24 atoms, 288 k-points, bands at 152 k-points, spin-polarised): 2.6 min on 16 vCPUs (Intel Xeon).", "Together these used 5.1 vCPU-hours."]}}